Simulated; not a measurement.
{"formula": "Y3Zr2Sb3", "space_group": "P6_3/mcm", "property": "electric field gradients and quadrupole couplings", "method": {"name": "r²SCAN+rVV10", "program": "dft", "known_error": "In our tests on 74 crystals, 83 quadrupole couplings of various elements lay typically 10% from the measured ones, and within 25% four times in five, though small ones can be far off."}, "notes": ["The gradients are for atoms at rest. Vzz is the tensor's principal value of largest size. A coupling is the size of eQVzz/h, for the isotope's tabulated quadrupole moment Q (Stone, IAEA, INDC(NDS)-0833, 2021).", "Spin–orbit coupling is left out, which can move the gradients at and beside Sb. In our tests it moved some heavy elements' by next to nothing, and Bi's in Bi₂Se₃ by over half."], "caution": "Some of these results are doubtful; see the notes after them.", "structure": {"cell": {"a": 8.786, "c": 5.985}, "sites": [["Y", "6g", 0.2518, 0, 0.25], ["Zr", "4d", "1/3", "2/3", 0], ["Sb", "6g", 0.6082, 0, 0.25]], "relaxed_in": "r²SCAN+rVV10", "starting_structure": "a calculated one from the Alexandria database"}, "values": {"sites": {"Y": {"Vzz_1e21_V_per_m2": -3.09, "asymmetry": 0.26}, "Zr": {"Vzz_1e21_V_per_m2": -0.95, "asymmetry": 0.0, "isotope": "91Zr", "quadrupole_coupling_size_MHz": 4.05, "highest_NQR_line_MHz": 1.22}, "Sb": {"Vzz_1e21_V_per_m2": 6.22, "asymmetry": 0.56, "Vzz_axis": "along c", "isotope": "121Sb", "quadrupole_coupling_size_MHz": 81.6, "highest_NQR_line_MHz": 23.2}}}, "ground_state": {"method": "r²SCAN+rVV10", "program": "dft", "energy_above_hull_meV_per_atom": 31, "magnetic_order": "none"}, "notes_on_the_results": {"notes": ["By Löwdin's projections, Sb's p orbital along the axis of Vzz holds 1.23 electrons, and the two across it 1.27 each on average. These counts move charge from anions to cations, so they compare only between sites with like neighbours, and to about 0.03 electron. In our tests an imbalance of under 0.2 electron followed the gradient poorly.", "At Y and Zr, a coarser mesh of k-points may change the gradient by up to a quarter, or by 0.04 × 10²¹ V/m² where it is small."]}, "run_times": {"this_property": ["r²SCAN+rVV10 single point with electric field gradients, 2 runs (16 atoms): 19 s (704 k-points) and 19 s (324 k-points) on 16 vCPUs (AMD EPYC).", "r²SCAN+rVV10 single point (16 atoms, 324 k-points): 24 s on 16 vCPUs (AMD EPYC).", "Together these used 17 vCPU-minutes."]}}